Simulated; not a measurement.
{"material": "amorphous SiO₂/largely crystalline HfO₂ with an oxide layer of 75% Ti and 25% Pm", "family": "dipole layers between amorphous silica and largely crystalline hafnia", "design": {"dopant": "Ti", "codopant": "Pm", "share": 25}, "added_cations_1e14_per_cm2": {"Pm": 1.81, "Ti": 5.44}, "method": "Learned potentials made this structure. NEP89 quenched the two films, and PET-MAD relaxed them, and then, with every mass set to 25 u, melted the middle of the stack at 5000 K, held it at 3200 K for 4.5 ps, cooled it to 1400 K in 9 ps and then to 100 K, and relaxed it. r²SCAN in our DFT code at 500 eV (PAW, Γ point, dipole correction) then relaxed it for up to 12 steps, towards 0.12 eV/Å. Atoms tagged 0 stayed where the potentials put them, and those tagged 2 moved as one body. The undoped stacks' and crystalline oxides' values were calculated beforehand in our DFT code, with the same PAW files. A threshold shift is the vacuum step of a blank, which is the same stack with a layer of HfO₂, less this stack's. The learned potential is poor for open 4f shells, so it melted La in place of Pm, and only the DFT relaxation tells the two apart. There Pm is trivalent, with its 4f electrons held in the core, so their levels are left out of the gap.", "check_against_measurements": "This method missed its check: for six elements, differences between mean shifts were 0.32 V off, where 0.25 was allowed and predicting no change gives 0.44. That supports a large change's direction, and not its size. The other quantities are unchecked. No measured shift was compared for Pm. Measured with Ti alone, in other stacks: about +0.25 V for 1 nm of its oxide (Maeng et al., Applied Physics Letters 96, 082905, 2010).", "limits": "There is no silicon channel, gate metal or fixed charge, and the layer was put at the interface by hand. The potentials have no explicit long-range electrostatics. PET-MAD's energies favour large dipoles more than r²SCAN's do, so it probably exaggerates differences between layers. The slab's free faces can set its gap. The melt's height is fixed by an assumed volume for each oxide, which the added thickness mostly repeats.", "note": "This is one small glass. Its step scatters from glass to glass by 0.6 to 1.2 V, depending on the layer, so only the mean of many is a prediction. A state's shares are as our DFT code divides it among the atoms, and another division would give other shares.", "caution": "Some of these results are doubtful; see the notes after them.", "zero_of_the_shifts": "The blank only adds HfO₂ to HfO₂, which should shift nothing, yet its vacuum step lies 0.26 ± 0.05 V from that of the stack with no layer, for an unknown cause. So the zero of these shifts is unsure by about that much, and those from the blank were mostly more negative than the measured ones. This layer's mean shift is negative from the blank and positive from the stack with no layer, so the calculation doesn't show which way it moves a threshold.", "threshold_shift_of_all_cells_V": {"mean": -0.133, "standard_error": 0.073, "cells": 127, "mean_from_the_stack_with_no_layer": 0.135}, "r2SCAN": {"vacuum_step_hafnia_less_silica_eV": -0.946, "slab_gap_eV": 2.61, "highest_filled_state_shares": {"O": 0.94, "Si": 0.0, "Hf": 0.06, "Ti": 0.0, "Pm": 0.0}, "lowest_empty_state_shares": {"O": 0.2, "Si": 0.01, "Hf": 0.01, "Ti": 0.78, "Pm": 0.0}, "threshold_shift_V": -1.439, "largest_force_left_eV_per_angstrom": 0.069, "dopants": {"Pm": {"effective_coordination_number": 4.47, "oxygen_bond_angstrom": 2.335, "share_of_its_oxygens_on_Si": 0.33, "share_of_its_oxygens_on_Hf": 0.44}, "Ti": {"effective_coordination_number": 4.14, "oxygen_bond_angstrom": 1.847, "share_of_its_oxygens_on_Si": 0.32, "share_of_its_oxygens_on_Hf": 0.55}}, "Si_O_Si_bridges": 43, "oxygens_on_one_Si": 10, "O_O_bonds": 0}, "structure_from_the_learned_potentials": {"cell_angstrom": [10.5, 10.5, 29.0], "elements": "O Si Si Si O O O Si O O O Si Si O Si O Si Si Si O Si O O Si O O O Si Si O O O O O Si O O Si O O Si O O O O Si O O Si O O O O Si O Si O O O Si Si O O Si O O O O O O O O Hf O O Hf O O O O Hf O O Hf Hf O Hf O O O Hf O Hf O O O O O Hf O Hf O O O Hf O O Hf O O Hf Hf O O Hf O O O O Hf Hf O O O O Hf O Hf O O Hf O O O Hf O O O Hf O Hf O O Hf O O Ti Ti Pm O O O Ti O O Ti Ti O Pm Ti O O O O O O O", "tags": "11100011111001000110111001011001110001011000001100101011000001110010000121212211121221122211111221212111221211112122221122111122221211222222112111111111111111111111111", "positions_angstrom": [[6.11, 2.605, 13.806], [3.472, 4.594, 11.186], [6.734, 6.917, 9.061], [1.159, 3.825, 5.953], [6.919, 7.622, 5.969], [6.469, 1.469, 6.19], [9.893, 4.326, 9.917], [8.288, 4.377, 10.352], [9.586, 9.888, 12.373], [10.342, 0.88, 10.369], [4.774, 9.582, 11.076], [8.874, 3.632, 6.278], [10.361, 4.846, 8.454], [1.279, 1.164, 12.553], [3.841, 4.795, 5.757], [1.033, 4.197, 7.54], [7.846, 0.888, 6.868], [7.133, 1.352, 9.813], [4.27, 0.154, 9.949], [4.77, 3.497, 5.358], [4.735, 1.934, 14.454], [1.64, 9.443, 10.51], [4.819, 7.517, 12.738], [8.081, 8.376, 6.852], [1.217, 0.791, 8.19], [8.288, 4.829, 11.92], [1.856, 8.238, 7.371], [5.01, 5.936, 13.2], [0.751, 10.328, 9.474], [8.982, 2.022, 6.572], [10.392, 9.069, 8.822], [4.45, 5.556, 16.683], [5.943, 7.374, 10.372], [4.873, 4.906, 11.973], [2.26, 1.358, 7.087], [3.602, 4.779, 7.356], [3.718, 9.927, 8.58], [7.94, 10.061, 12.404], [2.317, 4.683, 5.164], [7.594, 2.914, 10.074], [2.727, 1.763, 12.089], [7.567, 8.204, 8.412], [1.594, 2.268, 5.938], [10.159, 4.002, 5.327], [4.715, 6.122, 5.435], [6.066, 3.047, 6.241], [2.668, 3.38, 11.944], [5.529, 1.144, 9.638], [0.318, 7.854, 7.846], [0.245, 6.421, 8.62], [9.276, 6.667, 14.434], [8.157, 9.908, 6.311], [7.432, 5.117, 16.553], [4.162, 3.597, 8.298], [8.609, 3.81, 14.626], [5.645, 8.336, 11.604], [7.372, 3.883, 5.717], [3.384, 2.216, 7.899], [7.768, 0.681, 8.453], [3.17, 9.232, 7.204], [5.41, 7.195, 6.445], [4.018, 3.973, 9.81], [7.576, 5.606, 9.525], [10.279, 0.886, 11.999], [5.585, 6.609, 7.96], [2.811, 0.039, 6.311], [3.18, 1.119, 10.671], [9.612, 7.793, 6.725], [8.996, 4.578, 7.601], [4.389, 8.449, 6.513], [5.712, 3.369, 7.813], [6.498, 5.821, 13.845], [4.205, 0.039, 23.407], [2.069, 7.35, 17.974], [5.678, 0.04, 22.022], [3.219, 0.164, 19.758], [2.913, 8.797, 23.779], [8.198, 7.038, 21.828], [7.136, 0.038, 18.056], [7.164, 7.142, 18.229], [0.722, 1.814, 18.522], [8.201, 3.539, 21.829], [9.59, 8.752, 19.626], [4.205, 3.54, 23.41], [6.79, 5.292, 22.313], [4.278, 8.886, 20.043], [0.783, 5.327, 18.2], [5.673, 7.041, 22.02], [0.106, 1.789, 23.83], [0.106, 8.791, 23.832], [6.825, 10.215, 16.018], [9.659, 5.258, 19.674], [8.487, 3.585, 19.782], [7.122, 1.722, 20.18], [1.808, 5.559, 19.906], [2.952, 0.041, 21.821], [5.353, 8.788, 23.835], [1.742, 8.848, 20.095], [9.457, 3.539, 23.41], [5.207, 0.719, 15.386], [1.539, 5.294, 22.308], [7.121, 8.875, 20.166], [9.924, 0.219, 18.101], [1.687, 1.599, 20.178], [1.543, 1.792, 22.306], [0.421, 7.043, 22.017], [8.293, 8.872, 15.92], [6.793, 1.79, 22.315], [4.405, 1.714, 20.184], [3.8, 1.401, 13.244], [5.743, 8.726, 18.65], [8.52, 7.017, 19.645], [5.677, 3.541, 22.023], [7.026, 5.209, 20.027], [1.542, 8.792, 22.305], [0.426, 0.041, 22.016], [0.104, 5.291, 23.832], [5.351, 5.291, 23.836], [9.232, 1.899, 12.728], [5.64, 1.784, 18.755], [9.455, 7.04, 23.409], [8.203, 0.034, 21.829], [1.897, 3.472, 17.886], [0.684, 5.324, 13.014], [9.621, 1.93, 19.839], [8.507, 0.079, 19.641], [2.95, 3.542, 21.825], [9.46, 0.038, 23.409], [8.164, 5.292, 23.783], [8.166, 1.792, 23.784], [0.644, 9.027, 18.251], [2.91, 5.296, 23.779], [4.676, 0.092, 18.259], [7.234, 3.265, 18.173], [6.791, 8.79, 22.313], [2.946, 7.05, 21.823], [0.425, 3.542, 22.017], [2.914, 1.793, 23.778], [4.202, 7.042, 23.408], [5.354, 1.79, 23.835], [3.048, 7.215, 19.771], [0.542, 8.674, 16.212], [8.164, 8.79, 23.786], [6.054, 5.318, 18.054], [9.828, 3.613, 17.669], [3.837, 2.956, 15.386], [1.806, 5.67, 14.238], [8.254, 5.376, 13.666], [1.19, 7.505, 11.707], [3.758, 5.665, 14.187], [7.522, 0.49, 11.138], [1.741, 5.358, 16.17], [9.57, 7.681, 15.981], [4.728, 3.524, 18.042], [4.767, 6.795, 18.819], [3.426, 4.024, 16.787], [8.309, 3.567, 16.585], [7.861, 1.771, 15.875], [3.428, 7.582, 15.978], [7.86, 2.109, 14.019], [9.889, 6.893, 17.735], [7.509, 0.182, 13.864], [2.605, 5.93, 11.053], [1.895, 7.456, 14.012], [1.929, 0.151, 18.078], [5.528, 8.718, 16.556], [7.098, 8.696, 12.258]]}, "structure_after_r2SCAN": {"cell_angstrom": [10.5, 10.5, 29.0], "elements": "O Si Si Si O O O Si O O O Si Si O Si O Si Si Si O Si O O Si O O O Si Si O O O O O Si O O Si O O Si O O O O Si O O Si O O O O Si O Si O O O Si Si O O Si O O O O O O O O Hf O O Hf O O O O Hf O O Hf Hf O Hf O O O Hf O Hf O O O O O Hf O Hf O O O Hf O O Hf O O Hf Hf O O Hf O O O O Hf Hf O O O O Hf O Hf O O Hf O O O Hf O O O Hf O Hf O O Hf O O Ti Ti Pm O O O Ti O O Ti Ti O Pm Ti O O O O O O O", "tags": "11100011111001000110111001011001110001011000001100101011000001110010000121212211121221122211111221212111221211112122221122111122221211222222112111111111111111111111111", "positions_angstrom": [[6.117, 2.815, 13.575], [3.444, 4.659, 11.112], [6.724, 6.935, 9.057], [1.159, 3.825, 5.953], [6.919, 7.622, 5.969], [6.469, 1.469, 6.19], [9.881, 4.342, 9.918], [8.272, 4.414, 10.336], [9.566, 9.983, 12.365], [10.339, 0.899, 10.327], [4.81, 9.666, 11.041], [8.874, 3.632, 6.278], [10.361, 4.846, 8.454], [1.281, 1.234, 12.513], [3.841, 4.795, 5.757], [1.033, 4.197, 7.54], [7.846, 0.888, 6.868], [7.11, 1.407, 9.766], [4.262, 0.212, 9.916], [4.77, 3.497, 5.358], [4.757, 2.208, 14.302], [1.677, 9.5, 10.463], [4.791, 7.649, 12.702], [8.081, 8.376, 6.852], [1.217, 0.791, 8.19], [8.206, 4.91, 11.887], [1.856, 8.238, 7.371], [4.916, 6.066, 13.16], [0.747, 10.344, 9.457], [8.982, 2.022, 6.572], [10.392, 9.069, 8.822], [4.419, 5.92, 16.515], [5.934, 7.403, 10.363], [4.788, 5.006, 11.969], [2.26, 1.358, 7.087], [3.602, 4.779, 7.356], [3.718, 9.927, 8.58], [7.925, 10.142, 12.337], [2.317, 4.683, 5.164], [7.574, 2.961, 10.038], [2.717, 1.849, 12.032], [7.567, 8.204, 8.412], [1.594, 2.268, 5.938], [10.159, 4.002, 5.327], [4.715, 6.122, 5.435], [6.066, 3.047, 6.241], [2.609, 3.462, 11.86], [5.511, 1.204, 9.578], [0.318, 7.854, 7.846], [0.245, 6.421, 8.62], [9.309, 6.808, 14.254], [8.157, 9.908, 6.311], [7.511, 5.352, 16.277], [4.162, 3.597, 8.298], [8.656, 3.975, 14.416], [5.656, 8.411, 11.561], [7.372, 3.883, 5.717], [3.384, 2.216, 7.899], [7.768, 0.681, 8.453], [3.17, 9.232, 7.204], [5.41, 7.195, 6.445], [4.077, 3.961, 9.812], [7.591, 5.645, 9.495], [10.288, 0.949, 11.952], [5.585, 6.609, 7.96], [2.811, 0.039, 6.311], [3.172, 1.181, 10.628], [9.612, 7.793, 6.725], [8.996, 4.578, 7.601], [4.389, 8.449, 6.513], [5.712, 3.369, 7.813], [6.388, 5.945, 13.824], [4.206, 0.321, 23.111], [2.397, 8.026, 17.62], [5.678, 0.322, 21.726], [3.237, 0.444, 19.463], [2.913, 9.078, 23.483], [8.198, 7.32, 21.532], [7.166, 0.249, 17.783], [7.224, 7.41, 17.913], [0.745, 2.07, 18.234], [8.202, 3.821, 21.533], [9.618, 9.033, 19.353], [4.206, 3.821, 23.114], [6.79, 5.574, 22.018], [4.308, 9.173, 19.813], [0.701, 5.494, 17.898], [5.673, 7.322, 21.724], [0.107, 2.071, 23.534], [0.106, 9.072, 23.536], [6.812, 10.406, 15.788], [9.627, 5.51, 19.382], [8.472, 3.829, 19.511], [7.11, 1.979, 19.879], [1.817, 5.908, 19.476], [2.953, 0.322, 21.525], [5.354, 9.07, 23.539], [1.74, 9.134, 19.825], [9.458, 3.821, 23.114], [5.263, 1.146, 15.387], [1.54, 5.576, 22.012], [7.14, 9.123, 19.877], [9.953, 0.483, 17.824], [1.694, 1.887, 19.89], [1.543, 2.073, 22.011], [0.422, 7.324, 21.721], [8.322, 9.095, 15.692], [6.793, 2.071, 22.019], [4.39, 2.033, 19.807], [3.816, 1.51, 13.176], [5.74, 8.958, 18.403], [8.549, 7.314, 19.367], [5.678, 3.822, 21.727], [7.024, 5.46, 19.726], [1.542, 9.074, 22.009], [0.427, 0.323, 21.72], [0.105, 5.573, 23.536], [5.351, 5.573, 23.54], [9.246, 2.018, 12.589], [5.662, 2.013, 18.417], [9.456, 7.322, 23.114], [8.204, 0.315, 21.533], [1.928, 3.736, 17.546], [0.683, 5.526, 12.758], [9.622, 2.194, 19.554], [8.538, 0.342, 19.359], [2.951, 3.824, 21.53], [9.461, 0.319, 23.113], [8.164, 5.574, 23.487], [8.167, 2.074, 23.488], [0.7, 9.315, 17.959], [2.911, 5.578, 23.483], [4.701, 0.301, 17.997], [7.249, 3.493, 17.882], [6.792, 9.072, 22.017], [2.946, 7.331, 21.528], [0.426, 3.824, 21.721], [2.914, 2.074, 23.482], [4.203, 7.324, 23.112], [5.355, 2.071, 23.54], [3.091, 7.53, 19.463], [0.557, 8.964, 15.899], [8.164, 9.071, 23.49], [6.095, 5.614, 17.782], [9.863, 3.832, 17.408], [3.842, 3.318, 15.083], [1.66, 5.975, 14.074], [8.158, 5.562, 13.603], [1.221, 7.517, 11.468], [3.615, 5.895, 14.106], [7.513, 0.541, 11.067], [1.588, 5.796, 15.998], [9.622, 7.935, 15.738], [4.79, 3.784, 17.687], [4.876, 7.027, 18.7], [3.473, 4.331, 16.546], [8.334, 3.76, 16.345], [7.912, 1.972, 15.646], [3.434, 7.884, 15.65], [7.859, 2.302, 13.819], [10.014, 7.231, 17.521], [7.416, 0.348, 13.719], [2.636, 5.998, 10.812], [1.845, 7.716, 13.681], [1.96, 0.472, 17.78], [5.474, 8.942, 16.253], [7.122, 8.748, 12.209]]}, "notes_on_the_results": {"known_limit": "Where our DFT code holds a lanthanide's 4f shell in the core, it uses pslibrary's PAW files with an added f projector. That projector was set by agreement with VASP, so a repeat in VASP isn't wholly independent. "}, "run_times": ["melt and quench of 2 cells with the learned potential PET-MAD, 64 runs (167 atoms): 2,032 to 8,424 s each on 4 vCPUs (AMD EPYC, Intel Xeon).", "r²SCAN relaxation in our DFT code, 128 runs (167 atoms): 123 to 1,285 s each on 16 vCPUs (AMD EPYC, Intel Xeon).", "HSE06 single point in our DFT code, 4 runs (167 atoms): 502 to 1,219 s each on 16 vCPUs (AMD EPYC, Intel Xeon)."]}